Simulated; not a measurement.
{"formula": "KF", "space_group": "Fm-3m", "property": "relaxed structure and ground state", "method": {"name": "vdW-DF-cx", "program": "VASP 6.6.1", "in_general": "The crystal is relaxed with density functional theory in VASP, a plane-wave PAW code, using vdW-DF-cx, a nonlocal van der Waals functional, with spin. DFT starts from a learned potential's guess (PET-MAD or PET-OMat) where that lies near the starting structure, and from the starting structure too where the guess goes far. A few collinear magnetic orders are tried wherever a moment survives, and the relaxation keeps the starting symmetry unless such an order lowers it. All this is at 0 K, for perfectly ordered crystals, without zero-point energy, spin–orbit coupling or a Hubbard U. VASP gives the energies, forces and stresses, and our own optimiser moves the atoms and the cell, with the stress corrected for the finite cutoff."}, "structure": {"cell": {"a": 5.352}, "sites": [["K", "4a", 0, 0, 0], ["F", "4b", 0.5, 0.5, 0.5]], "relaxed_in": "vdW-DF-cx", "starting_structure": "a measured one from the Crystallography Open Database", "before_relaxation": {"space_group": "Fm-3m", "cell": {"a": 5.347}, "sites": [["K", "4a", 0, 0, 0], ["F", "4b", 0.5, 0.5, 0.5]]}}, "values": {"volume_Å3_per_atom": 19.16, "density_g_per_cm3": 2.52, "formation_energy_eV_per_atom": -2.807, "band_gap_eV": 6.37, "least_direct_gap_eV": 6.37, "magnetic_order": "none"}, "measured": ["Measured at an unlisted temperature: a = 5.347 Å (Wyckoff, Crystal Structures, volume 1, 1963; COD 9008652). The relaxed volume is 0.3% larger."], "notes_on_the_results": {"notes": ["Relaxed KF: space group Fm-3m, 2 atoms in the primitive cell, 19.16 Å³ per atom, 2.52 g/cm³", "Neighbours: K has 6 F at 2.68 Å [KF₆ octahedron]. F has 6 K at 2.68 Å. The shortest K–K distance is 3.78 Å.", "Formation energy: −2.807 eV per atom, from bcc K (space group Im-3m) and F₂ molecules.", "Magnetism: no moments survive from a start with parallel spins.", "Band gap (vdW-DF-cx): 6.37 eV, direct, at Γ."]}, "run_times": {"this_calculation": ["VASP, vdW-DF-cx single point, 2 runs (2 atoms): 8 s (5×5×5 k-mesh, spin-polarised, light settings) and 8 s (8×8×8 k-mesh) on 16 vCPUs (AMD EPYC).", "The learned potential PET-OMat, finite-difference Hessian to precondition DFT's relaxation (2 atoms): 9 s on 4 vCPUs (AMD EPYC).", "VASP, vdW-DF-cx relaxation (2 atoms, 5×5×5 k-mesh, 3 steps): 15 s on 16 vCPUs (AMD EPYC).", "VASP, vdW-DF-cx single point with band energies (2 atoms, 6×6×6 k-mesh, bands at 70 k-points): 19 s on 16 vCPUs (AMD EPYC).", "Together these used 14 vCPU-minutes."]}}